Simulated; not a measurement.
{"formula": "KCa4(BO3)3", "space_group": "Ama2", "property": "electric field gradients and quadrupole couplings", "method": {"name": "r²SCAN", "program": "dft", "known_error": "In our tests on 74 crystals, 83 quadrupole couplings of various elements lay typically 10% from the measured ones, and within 25% four times in five, though small ones can be far off."}, "notes": ["The gradients are for atoms at rest. Vzz is the tensor's principal value of largest size. A coupling is the size of eQVzz/h, for the isotope's tabulated quadrupole moment Q (Stone, IAEA, INDC(NDS)-0833, 2021). A site's number counts its element's sites in the structure's order.", "The remaining notes are on the crystal's structure and ground state.", "The gap in r²SCAN is typically 20 to 30% too narrow, by our tests."], "caution": "Some of these results are doubtful; see the notes after them.", "values": {"sites": {"K": {"Vzz_1e21_V_per_m2": -1.86, "asymmetry": 0.06, "isotope": "39K", "quadrupole_coupling_size_MHz": 2.72, "highest_NQR_line_MHz": 1.36}, "Ca1": {"Vzz_1e21_V_per_m2": 3.36, "asymmetry": 0.74, "isotope": "43Ca", "quadrupole_coupling_size_MHz": 3.31, "highest_NQR_line_MHz": 0.668}, "Ca2": {"Vzz_1e21_V_per_m2": 3.24, "asymmetry": 0.5, "isotope": "43Ca", "quadrupole_coupling_size_MHz": 3.2, "highest_NQR_line_MHz": 0.668}, "Ca3": {"Vzz_1e21_V_per_m2": 1.97, "asymmetry": 0.84, "isotope": "43Ca", "quadrupole_coupling_size_MHz": 1.95, "highest_NQR_line_MHz": 0.386}, "B1": {"Vzz_1e21_V_per_m2": 2.59, "asymmetry": 0.07, "Vzz_axis": "at 90° to its shortest bond (to O)", "isotope": "11B", "quadrupole_coupling_size_MHz": 2.54, "highest_NQR_line_MHz": 1.27}, "B2": {"Vzz_1e21_V_per_m2": 2.59, "asymmetry": 0.21, "Vzz_axis": "at 89° to its shortest bond (to O)", "isotope": "11B", "quadrupole_coupling_size_MHz": 2.54, "highest_NQR_line_MHz": 1.28}, "B3": {"Vzz_1e21_V_per_m2": 2.59, "asymmetry": 0.12, "Vzz_axis": "at 88° to its shortest bond (to O)", "isotope": "11B", "quadrupole_coupling_size_MHz": 2.54, "highest_NQR_line_MHz": 1.27}, "O1": {"Vzz_1e21_V_per_m2": -5.04, "asymmetry": 0.85, "isotope": "17O", "quadrupole_coupling_size_MHz": 3.12, "highest_NQR_line_MHz": 0.846}, "O2": {"Vzz_1e21_V_per_m2": -5.55, "asymmetry": 0.65, "isotope": "17O", "quadrupole_coupling_size_MHz": 3.43, "highest_NQR_line_MHz": 0.962}, "O3": {"Vzz_1e21_V_per_m2": -5.33, "asymmetry": 0.94, "isotope": "17O", "quadrupole_coupling_size_MHz": 3.3, "highest_NQR_line_MHz": 0.88}, "O4": {"Vzz_1e21_V_per_m2": -5.53, "asymmetry": 0.76, "isotope": "17O", "quadrupole_coupling_size_MHz": 3.42, "highest_NQR_line_MHz": 0.941}, "O5": {"Vzz_1e21_V_per_m2": 5.21, "asymmetry": 0.75, "isotope": "17O", "quadrupole_coupling_size_MHz": 3.22, "highest_NQR_line_MHz": 0.888}, "O6": {"Vzz_1e21_V_per_m2": -5.02, "asymmetry": 0.94, "isotope": "17O", "quadrupole_coupling_size_MHz": 3.11, "highest_NQR_line_MHz": 0.83}}}, "structure": {"cell": {"a": 10.602, "b": 11.477, "c": 6.508}, "sites": [["K", "4b", 0.25, 0.0812, 0.0005], ["Ca", "4a", 0, 0, 0.469], ["Ca", "4b", 0.25, 0.3468, 0.2413], ["Ca", "8c", 0.0288, 0.2866, 0.6102], ["B", "4a", 0, 0, 0.8963], ["B", "4b", 0.25, 0.1211, 0.4438], ["B", "4b", 0.25, 0.3267, 0.8184], ["O", "4a", 0, 0, 0.1063], ["O", "4b", 0.25, 0.0342, 0.586], ["O", "4b", 0.25, 0.3523, 0.6134], ["O", "8c", 0.0264, 0.3983, 0.2909], ["O", "8c", 0.1376, 0.1657, 0.3636], ["O", "8c", 0.1379, 0.3087, 0.924]], "relaxed_in": "r²SCAN", "starting_structure": "a measured one from the Crystallography Open Database"}, "ground_state": {"method": "r²SCAN", "program": "dft", "energy_above_hull_meV_per_atom": 0, "magnetic_order": "none"}, "notes_on_the_results": {"notes": ["By Löwdin's projections, B1's p orbital along the axis of Vzz holds 0.60 electrons, and the two across it 0.66 each on average; B2's p orbital along the axis of Vzz holds 0.57 electrons, and the two across it 0.65 each on average; B3's p orbital along the axis of Vzz holds 0.57 electrons, and the two across it 0.66 each on average. These counts move charge from anions to cations, so they compare only between sites with like neighbours, and to about 0.03 electron. In our tests an imbalance of under 0.2 electron followed the gradient poorly.", "Where the asymmetry is near 1, Vzz's sign and axis say little."]}, "run_times": {"this_property": ["r²SCAN single point with electric field gradients (34 atoms, 108 k-points): 14 s on 16 vCPUs (AMD EPYC).", "r²SCAN single point (34 atoms, 108 k-points): 27 s on 16 vCPUs (AMD EPYC).", "Together these used 11 vCPU-minutes."]}}